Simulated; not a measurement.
{"formula": "InPO4", "space_group": "Cmcm", "property": "surface energy and band edges", "of": {"face": "(0 1 0)", "termination": "half a plane of In, with 2 O at 0.27 Å beneath it as cut"}, "method": {"name": "r²SCAN on a slab, with HSE06 for the band edges that are marked so", "program": "dft", "known_error": "In our tests on ten faces, ionisation energies were on average 0.4 eV off in HSE06 and 0.8 in r²SCAN, and up to 1.1 and 1.7 too low (MgO), and seven faces' affinities 0.3 and 0.4 eV off on average, and up to 0.9 and 1.2; the surface energy is untested."}, "notes": ["The cut leaves half of one plane on each side, and a face that ends in a whole plane can have very different values.", "The cut breaks 16.5 In–O (2.08 to 2.22 Å) bonds per nm², for the two new faces together.", "The slab is bare and stoichiometric. A learned potential (PET-OMat) chose its cut and starting positions, from which r²SCAN relaxed it, with its middle held. A reconstruction may have been missed.", "The remaining notes are on the crystal's structure and ground state.", "The gap in r²SCAN is typically 20 to 30% too narrow, by our tests."], "caution": "Some of these results are doubtful; see the notes after them.", "structure": {"cell": {"a": 5.334, "b": 8.029, "c": 6.813}, "sites": [["In", "4a", 0, 0, 0], ["P", "4c", 0, 0.3528, 0.25], ["O", "8f", 0, 0.2537, 0.0609], ["O", "8g", 0.239, 0.4666, 0.25]], "relaxed_in": "r²SCAN", "starting_structure": "a measured one from the Crystallography Open Database", "slab": {"atoms": 120, "thickness_A": 20.1, "surface_cell": {"a": 6.81, "b": 10.67, "gamma": 90.0}}}, "values": {"surface_energy_J_per_m2": 0.99, "ionisation_energy_eV": 8.93, "electron_affinity_eV": 5.63, "ionisation_energy_hse06_eV": 9.83, "electron_affinity_hse06_eV": 5.37, "gap_at_face_eV": 3.31, "tensile_surface_stress_averaged_over_directions_N_per_m": 0.1, "outer_atoms_move_out_from_slab_middle_A": {"In": -1.43}}, "ground_state": {"method": "r²SCAN", "program": "dft", "energy_above_hull_meV_per_atom": 0, "magnetic_order": "none"}, "notes_on_the_results": {"notes": ["Relaxing doubles the face's cell.", "It moves In atoms by up to 2.7 Å, so the values are of a face that has rearranged, and may no longer end as it was cut."]}, "run_times": {"this_property": ["The learned potential PET-OMat, first guess at the structure, which DFT may not use (12 atoms): 11 s on 4 vCPUs (AMD EPYC).", "The learned potential PET-OMat, screening and relaxations of candidate slabs, 3 runs (at most 128 atoms): from 2.5 min (1 face) to 14 min (13 faces) on 16 vCPUs, summing to 19 min.", "r²SCAN relaxation in a fixed cell, 6 runs (cell with vacuum): from 26 s (48 atoms, 8 k-points, 6 steps) to 2.0 min (120 atoms, 6 k-points, 9 steps) on 16 vCPUs (AMD EPYC), summing to 6.0 min.", "r²SCAN single point, 9 runs (cell with vacuum): from 10 s (48 atoms, 6 k-points) to 60 s (120 atoms, 9 k-points) on 16 vCPUs (AMD EPYC), summing to 3.9 min.", "r²SCAN single point, 3 runs: from 11 s (12 atoms, 90 k-points) to 17 s (24 atoms, 63 k-points) on 4 vCPUs (AMD EPYC), summing to 39 s.", "r²SCAN single point with band energies, 3 runs (cell with vacuum): from 49 s (72 atoms, 10 k-points, bands at 22 k-points) to 2.4 min (120 atoms, 6 k-points, bands at 14 k-points) on 16 vCPUs (AMD EPYC), summing to 5.0 min.", "r²SCAN single point with band energies, 2 runs (12 atoms, bands at 1 k-point): 5 s (48 k-points) and 6 s (63 k-points) on 4 vCPUs (AMD EPYC).", "HSE06 single point with band energies (12 atoms, 48 k-points, bands at 1 k-point): 11 s on 16 vCPUs (AMD EPYC).", "HSE06 single point, 3 runs (cell with vacuum): from 12 min (48 atoms, 6 k-points) to 87 min (72 atoms, 4 k-points) on 16 vCPUs (AMD EPYC), summing to 3.1 h.", "Together these used 58 vCPU-hours.", "These runs were for 3 cuts of its faces together."]}}